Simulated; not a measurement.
{"formula": "CaLaAgIn", "space_group": "F-43m", "property": "Bader charges", "method": {"name": "r²SCAN, with Bader's analysis of the density", "program": "our DFT code", "known_error": "In our tests on over 100 crystals, our DFT code's and VASP's mean charges of an element differed by 0.01 e in the median, and by about 0.3 e at most, in perchlorates, where our DFT code's match a calculation with all the electrons."}, "notes": ["A Bader charge is not an oxidation state: in a salt it's usually smaller, and in an alloy it also counts how the atoms share the space.", "Our own script averages the atoms' charges, and gives any maximum of the density on a bond between two like atoms of a non-metal or metalloid to those atoms.", "Electrons between the atoms, as in an electride, count as an atom's unless the density has a maximum there."], "values": {"mean_charges_e": {"Ca": 1.35, "La": 1.29, "Ag": -1.16, "In": -1.49}, "mean_basin_volumes_Å3": {"Ca": 15.4, "La": 25.8, "Ag": 32.8, "In": 39.1}}, "structure": {"cell": {"a": 7.678}, "sites": [["Ca", "4a", 0, 0, 0], ["La", "4b", 0.5, 0.5, 0.5], ["Ag", "4c", 0.25, 0.25, 0.25], ["In", "4d", 0.75, 0.75, 0.75]], "relaxed_in": "r²SCAN", "starting_structure": "a calculated one from the Alexandria database"}, "ground_state": {"method": "r²SCAN", "program": "our DFT code", "energy_above_hull_meV_per_atom": 15, "magnetic_order": "none"}, "run_times": {"this_property": ["Our DFT code, r²SCAN single point with Bader charges (4 atoms, 12×12×12 k-mesh): 14 s on 4 vCPUs (AMD EPYC)."]}}